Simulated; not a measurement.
{"material": "NbAu₂ on α-Ga₂O₃(0001)", "family": "contacts to zinc oxide and gallium oxide", "design": {"semiconductor": "alpha-Ga2O3", "face": "(0001)", "contact": "NbAu2"}, "name": "NbAu₂ on α-Ga₂O₃(0001)", "semiconductor": "alpha-Ga2O3", "semiconductor_face": "(0001)", "contact": "NbAu2", "contact_structure": "relaxed from COD 1510446", "contact_space_group": "P6/mmm", "spin": "none, so any magnetic order is left out", "terminating_element": null, "segregated_element": null, "method": "Periodic cells of alternating semiconductor and contact, each with two interfaces and its own orientation of the contact, which takes the strain. The learned potential PET-MAD chose each cell's endings and arrangement. Our DFT code then relaxed all but the semiconductor's middle in r²SCAN (PAW, 480 eV). A barrier joins r²SCAN's Fermi level to the bulk's HSE06 band edges through the electrostatic potential in that middle, with spin–orbit coupling in the valence edge. It and the interface energy are means of the cell's two interfaces. The interface energy is against the bulk semiconductor and the strained contact, whose strain energy is the learned potential's, at the chemical potentials given, which are in the middle of any range that is left free, and against the pure element for any added atoms. That with no reservoir has each cell at the potentials that favour it least, of those that the two crystals allow. A relaxation has settled once its forces are under 0.12 eV/Å and the next step promises under 0.03 eV, or once they are under 0.35 eV/Å and two steps have gained under 0.03 eV.", "check_against_measurements": {"summary": "This method failed its comparison with measurements on such contacts. Against published electron barriers of 28 contacts on ZnO and β-Ga₂O₃, it was 0.57 eV off (root mean square), and 0.28 eV too low on average. The difference between two contacts was 0.75 eV off, which is worse than the 0.25 eV of predicting none, as it makes barriers vary with the metal far more than measured ones do. Compounds and interface energies are unchecked. That comparison came before the search was made to favour stoichiometric faces, and a rerun of most of its cases was still worse than predicting none. The calculated gaps of ZnO and β-Ga₂O₃ are only 2.50 and 4.19 eV, against a measured 3.35 (as quoted in Allen's thesis, University of Canterbury, 2008) and 4.88 (as quoted by Mock et al., Physical Review B 96, 245205, 2017), so hole barriers are probably too low. So these values are this method's, and aren't known to be a real contact's.", "properties": {}}, "notes": ["every interface is clean and at 0 K; the search lets the outer 3 to 4 Å of each crystal mix, which for a reactive metal can take up most or all of the contact, as that may be only 11 Å thick", "the search is short and can miss the lowest arrangement, and the barriers have no image lowering or band bending", "the k-mesh is shifted to leave out the zone's centre, so states at a band's very edge aren't sampled; a negative barrier means that the Fermi level lies in the band, and its size is rough", "VASP supplied the band edges' small steps from the k-mesh to the true extrema, and the spin–orbit shift", "in choosing the cells, any more or less O than a stoichiometric face has was priced at whichever end of the semiconductor's range of chemical potentials favours it least"], "caution": "Some of these results are doubtful; see the notes after them.", "electron_barrier_eV": 0.29, "hole_barrier_eV": 4.33, "hse06_band_gap_eV": 4.62, "interface_energy_J_per_m2": -0.07, "interface_energy_with_no_reservoir_J_per_m2": 1.03, "values_are": "means over the cells", "cells_without_a_result": 0, "barrier_standard_error_eV": 0.27, "barrier_standard_error_is": "from the 0.27 eV by which such a contact's cells usually scatter", "chemical_potentials_against_the_elements_eV": {"Ga": -2.59, "O": -1.72, "Nb": -0.25, "Au": -0.13}, "cells": [{"contact_face": "(10-10)", "contact_strains_percent": [6.9, 4.9], "area_angstrom2": 43.0, "formula": "Au18Ga38Nb12O60", "electron_barrier_eV": 0.29, "hole_barrier_eV": 4.33, "interface_energy_J_per_m2": -0.07, "k_mesh": [6, 4, 1], "largest_force_eV_per_angstrom": 0.114, "relaxation_settled": true, "thickest_mixed_layer_angstrom": 0.0, "contact_atoms": 30, "contact_atoms_over_3.6_angstrom_from_the_semiconductors": 18, "structure_from_the_learned_potential": {"lattice_angstrom": [[4.984, 0.0, 0.0], [0.0, 8.633, 0.0], [-2.456, 2.855, 34.94]], "species": ["Au", "Au", "Au", "Au", "Au", "Au", "Nb", "Nb", "Nb", "Ga", "O", "O", "O", "O", "O", "O", "Ga", "Ga", "Ga", "Ga", "O", "O", "O", "O", "O", "O", "Ga", "Ga", "Ga", "Ga", "O", "O", "O", "O", "O", "O", "Ga", "Ga", "Ga", "Ga", "O", "O", "O", "O", "O", "O", "Ga", "Ga", "Ga", "Ga", "O", "O", "O", "O", "O", "O", "Ga", "Ga", "Ga", "Ga", "O", "O", "O", "O", "O", "O", "Ga", "Ga", "Ga", "Ga", "O", "O", "O", "O", "O", "O", "Ga", "Ga", "Ga", "Ga", "O", "O", "O", "O", "O", "O", "Ga", "Ga", "Ga", "Ga", "O", "O", "O", "O", "O", "O", "Ga", "Ga", "Ga", "Ga", "O", "O", "O", "O", "O", "O", "Ga", "Nb", "Nb", "Nb", "Au", "Au", "Au", "Au", "Au", "Au", "Nb", "Nb", "Nb", "Au", "Au", "Au", "Au", "Au", "Au", "Nb", "Nb", "Nb"], "cartesian_positions_angstrom": [[0.018, 4.327, -15.394], [0.135, 7.258, -15.308], [0.135, 1.426, -15.306], [2.51, 4.327, -14.222], [2.613, 7.187, -14.072], [2.62, 1.493, -14.058], [4.905, 5.84, -12.97], [4.91, 2.82, -12.906], [4.742, 8.625, -12.616], [2.56, 4.339, -11.833], [0.833, 7.078, -11.477], [0.807, 1.566, -11.446], [0.731, 4.32, -11.368], [3.322, 8.59, -11.286], [3.467, 5.859, -11.232], [3.536, 2.855, -11.162], [2.441, 1.423, -10.43], [0.07, 5.793, -10.145], [2.561, 7.22, -10.059], [4.941, 2.853, -9.758], [1.72, 0.095, -9.143], [1.653, 5.785, -9.098], [1.728, 2.785, -9.093], [3.994, 1.412, -8.99], [4.224, 7.081, -8.971], [4.271, 4.436, -8.93], [0.038, 8.623, -8.178], [2.485, 4.332, -8.132], [2.532, 1.426, -7.56], [4.942, 5.768, -7.423], [0.779, 1.315, -6.813], [3.254, 3.009, -6.78], [0.781, 7.33, -6.774], [0.982, 4.318, -6.773], [3.483, 8.62, -6.76], [3.215, 5.63, -6.727], [0.006, 2.864, -5.907], [2.491, 7.213, -5.881], [4.978, 0.002, -5.309], [2.495, 4.316, -5.279], [1.734, 8.516, -4.52], [4.224, 1.571, -4.529], [1.516, 2.867, -4.526], [4.241, 4.191, -4.522], [1.724, 5.888, -4.512], [4.012, 7.189, -4.516], [2.492, 1.439, -3.657], [0.0, 5.755, -3.657], [0.0, 2.878, -3.064], [2.492, 7.194, -3.064], [0.757, 4.445, -2.24], [3.249, 2.75, -2.24], [0.979, 1.439, -2.24], [3.249, 0.128, -2.24], [0.757, 7.066, -2.24], [3.471, 5.755, -2.24], [2.492, 4.316, -1.417], [0.0, 0.0, -1.417], [2.492, 1.439, -0.823], [0.0, 5.755, -0.823], [4.228, 1.311, 0.0], [1.736, 3.006, 0.0], [4.005, 4.316, 0.0], [1.736, 5.627, 0.0], [4.228, 7.322, 0.0], [1.513, 8.633, 0.0], [0.0, 2.878, 0.823], [2.492, 7.194, 0.823], [2.492, 4.316, 1.417], [4.984, 8.633, 1.417], [3.249, 5.884, 2.24], [0.757, 4.188, 2.24], [3.471, 2.878, 2.24], [0.757, 1.567, 2.24], [3.249, 8.505, 2.24], [0.979, 7.194, 2.24], [0.0, 5.755, 3.064], [2.492, 1.439, 3.064], [0.0, 2.878, 3.657], [2.492, 7.194, 3.657], [1.737, 2.747, 4.525], [4.213, 4.439, 4.551], [1.507, 5.771, 4.507], [4.209, 7.06, 4.524], [1.763, 0.133, 4.491], [4.003, 1.437, 4.526], [2.463, 4.334, 5.312], [5.018, 8.622, 5.201], [-0.026, 5.765, 5.931], [2.499, 1.429, 5.902], [1.001, 4.34, 6.733], [0.716, 1.326, 6.691], [0.772, 7.312, 6.719], [3.265, 2.972, 6.834], [3.351, 8.599, 6.838], [3.275, 5.657, 6.886], [0.046, 2.915, 7.529], [2.439, 7.165, 7.817], [4.928, 8.593, 7.908], [2.554, 4.328, 8.182], [1.469, 2.893, 8.915], [1.534, 8.527, 8.984], [1.674, 5.795, 9.024], [4.21, 4.167, 9.162], [4.265, 1.422, 9.131], [4.164, 7.302, 9.223], [2.438, 1.412, 9.6], [0.257, 5.745, 10.369], [0.092, 2.924, 10.659], [0.093, 8.534, 10.727], [2.395, 4.264, 11.804], [2.39, 7.2, 11.83], [2.479, 1.425, 11.988], [4.878, 4.318, 13.062], [4.867, 7.118, 13.065], [-0.015, 1.418, 13.152], [2.501, 2.863, 14.452], [2.483, 5.727, 14.349], [2.505, 8.635, 14.437], [0.01, 1.452, 15.818], [0.026, 4.311, 15.752], [0.053, 7.197, 15.733], [2.501, 1.426, 16.962], [2.515, 4.309, 16.946], [2.544, 7.166, 16.879], [0.053, 2.892, 18.343], [0.031, 5.764, 18.24], [0.032, 8.619, 18.261]]}, "structure_relaxed_in_r2scan": {"lattice_angstrom": [[4.984, 0.0, 0.0], [0.0, 8.633, 0.0], [-2.577, 2.846, 35.037]], "species": ["Au", "Au", "Au", "Au", "Au", "Au", "Nb", "Nb", "Nb", "Ga", "O", "O", "O", "O", "O", "O", "Ga", "Ga", "Ga", "Ga", "O", "O", "O", "O", "O", "O", "Ga", "Ga", "Ga", "Ga", "O", "O", "O", "O", "O", "O", "Ga", "Ga", "Ga", "Ga", "O", "O", "O", "O", "O", "O", "Ga", "Ga", "Ga", "Ga", "O", "O", "O", "O", "O", "O", "Ga", "Ga", "Ga", "Ga", "O", "O", "O", "O", "O", "O", "Ga", "Ga", "Ga", "Ga", "O", "O", "O", "O", "O", "O", "Ga", "Ga", "Ga", "Ga", "O", "O", "O", "O", "O", "O", "Ga", "Ga", "Ga", "Ga", "O", "O", "O", "O", "O", "O", "Ga", "Ga", "Ga", "Ga", "O", "O", "O", "O", "O", "O", "Ga", "Nb", "Nb", "Nb", "Au", "Au", "Au", "Au", "Au", "Au", "Nb", "Nb", "Nb", "Au", "Au", "Au", "Au", "Au", "Au", "Nb", "Nb", "Nb"], "cartesian_positions_angstrom": [[0.122, 4.344, -15.391], [0.162, 7.284, -15.372], [0.155, 1.437, -15.358], [2.615, 4.351, -14.266], [2.631, 7.209, -14.143], [2.626, 1.498, -14.11], [4.911, 5.956, -12.987], [4.898, 2.744, -12.908], [4.707, 8.635, -12.569], [2.535, 4.342, -11.883], [0.812, 7.079, -11.372], [0.745, 1.603, -11.307], [0.726, 4.301, -11.315], [3.3, 8.589, -11.188], [3.436, 5.84, -11.188], [3.496, 2.872, -11.133], [2.435, 1.434, -10.411], [0.041, 5.764, -10.149], [2.516, 7.209, -10.074], [4.956, 2.834, -9.806], [1.722, 0.099, -9.06], [1.602, 5.786, -9.018], [1.722, 2.768, -9.008], [4.0, 1.432, -8.926], [4.205, 7.054, -8.918], [4.27, 4.41, -8.896], [0.016, 8.616, -8.19], [2.492, 4.324, -8.142], [2.512, 1.422, -7.571], [4.959, 5.767, -7.46], [0.775, 1.305, -6.746], [3.239, 3.004, -6.723], [0.766, 7.326, -6.72], [0.984, 4.324, -6.722], [3.472, 8.628, -6.716], [3.233, 5.62, -6.691], [0.0, 2.865, -5.915], [2.493, 7.205, -5.893], [4.983, 0.004, -5.322], [2.493, 4.312, -5.296], [1.731, 8.506, -4.479], [4.23, 1.568, -4.487], [1.511, 2.874, -4.483], [4.232, 4.186, -4.482], [1.734, 5.883, -4.475], [4.009, 7.195, -4.481], [2.492, 1.439, -3.657], [0.0, 5.755, -3.657], [0.0, 2.878, -3.064], [2.492, 7.194, -3.064], [0.757, 4.445, -2.24], [3.249, 2.75, -2.24], [0.979, 1.439, -2.24], [3.249, 0.128, -2.24], [0.757, 7.066, -2.24], [3.471, 5.755, -2.24], [2.492, 4.316, -1.417], [0.0, 0.0, -1.417], [2.492, 1.439, -0.823], [0.0, 5.755, -0.823], [4.228, 1.311, 0.0], [1.736, 3.006, 0.0], [4.005, 4.316, 0.0], [1.736, 5.627, 0.0], [4.228, 7.322, 0.0], [1.513, 8.633, 0.0], [0.0, 2.878, 0.823], [2.492, 7.194, 0.823], [2.492, 4.316, 1.417], [4.984, 8.633, 1.417], [3.249, 5.884, 2.24], [0.757, 4.188, 2.24], [3.471, 2.878, 2.24], [0.757, 1.567, 2.24], [3.249, 8.505, 2.24], [0.979, 7.194, 2.24], [0.0, 5.755, 3.064], [2.492, 1.439, 3.064], [0.0, 2.878, 3.657], [2.492, 7.194, 3.657], [1.747, 2.751, 4.475], [4.215, 4.446, 4.493], [1.514, 5.762, 4.468], [4.222, 7.063, 4.474], [1.751, 0.138, 4.453], [4.003, 1.429, 4.478], [2.478, 4.333, 5.316], [5.009, 8.619, 5.22], [-0.006, 5.768, 5.936], [2.497, 1.435, 5.901], [0.995, 4.323, 6.676], [0.721, 1.344, 6.651], [0.787, 7.333, 6.671], [3.273, 2.987, 6.76], [3.393, 8.602, 6.769], [3.273, 5.655, 6.81], [0.04, 2.923, 7.558], [2.478, 7.176, 7.821], [4.954, 8.621, 7.904], [2.563, 4.321, 8.16], [1.503, 2.882, 8.884], [1.564, 8.546, 8.938], [1.697, 5.798, 8.938], [4.254, 4.15, 9.057], [4.273, 1.452, 9.067], [4.187, 7.307, 9.127], [2.464, 1.412, 9.632], [0.293, 5.753, 10.323], [0.108, 3.01, 10.656], [0.096, 8.43, 10.738], [2.387, 4.258, 11.856], [2.38, 7.18, 11.891], [2.402, 1.406, 12.015], [4.859, 4.317, 13.106], [4.849, 7.103, 13.121], [-0.088, 1.409, 13.14], [2.453, 2.829, 14.518], [2.455, 5.698, 14.401], [2.45, 8.648, 14.522], [0.017, 1.454, 15.818], [0.002, 4.3, 15.793], [-0.008, 7.186, 15.778], [2.509, 1.421, 17.004], [2.495, 4.307, 16.99], [2.483, 7.153, 16.967], [0.01, 2.905, 18.383], [0.02, 5.781, 18.264], [0.025, 8.59, 18.261]]}}], "notes_on_the_results": {"notes": ["a negative interface energy may mean that the two crystals gain by reacting, or may come from where a free chemical potential was put in its range. The barrier is that of the arrangements found, and another search could give a different one", "the search could add or remove atoms at the chemical potentials given, as if from a reservoir, and the interface energy includes what that gained; had the two crystals been their only source, with pure elements left over, the same cells would give 1.03 J/m², or less if those elements reacted in turn"]}, "run_times": ["structure search with the learned potential PET-MAD, 2 runs (122 to 128 atoms): 579 to 629 s each on 16 vCPUs (AMD EPYC, Intel Xeon).", "r²SCAN relaxation in our DFT code (128 atoms): 487 s on 16 vCPUs (Intel Xeon).", "r²SCAN single point in our DFT code (128 atoms): 424 s on 16 vCPUs (AMD EPYC)."]}